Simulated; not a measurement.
{"formula": "Pa2CoC2", "space_group": "I4/mmm", "property": "optical response and colour of a metal", "method": {"name": "r²SCAN", "program": "dft", "known_error": "In our tests on 21 metals, its reflectance near 633 nm missed the measured one by 4 percentage points in the median, but by 19 to 28 in copper, TiN and AuAl₂, and in an earlier test by 38 in VN."}, "notes": ["The spectrum is that of independent particles, without local fields or spin–orbit coupling. The free electrons' damping isn't calculated, but taken as 0.1 eV. The transitions between bands are smeared by 0.1 eV, and their lifetimes, which would smooth peaks and dips, are left out.", "A reflectance is a flat surface's at normal incidence, and the colour is that of its mirror reflection in daylight. They and ε are means over polarisations. The film is free-standing and has that mean ε, and the sunlight is AM1.5G. The sphere is far smaller than the wavelength, and a value for a range is a mean over photon energy.", "These are the figures of the magnetic order that is given, and can change much with that order. The plasma energy and colour can be far off if the moments are false. Correlation, which makes the electrons of a narrow f band heavier, is left out, so the real plasma energies are probably lower. r²SCAN misplaces the f levels of Pa, so the transitions from or to them are unreliable.", "The lowest plasmon is taken as the first energy at which ε₁ rises through zero with an ε₂ under 2, or under 5 if that zero is sharp. The strongest peak of energy loss can lie far higher. Over 8 eV ε₁ often grazes zero, so the plasmon can be many eV wide, and another zero could have counted. Its energy hasn't been tested against measurement.", "The remaining notes are on the crystal's structure and ground state.", "Few compounds of Pa have been made, so a missing competing phase is likelier than usual.", "DFT can miss strong correlation in the 5f bands of protactinium, so the real states at the Fermi level may be quite different.", "r²SCAN can give a metal moments that are too large, or that the real one lacks, and can choose the wrong order."], "values": {"unscreened_plasma_energy_of_free_electrons_eV": 2.75, "least_unscreened_plasma_energy_over_polarisations_eV": 1.36, "polarisation_of_plasmon_and_onset": "across c", "lowest_plasmon_eV": 16.95, "interband_onset_eV": null, "reflectance_percent": {"450 nm": 48, "550 nm": 50, "633 nm": 48, "650 nm": 48}, "permittivity_at_633_nm": {"ε1": 10, "ε2": 18}, "interband_ε2": {"0.5 eV": 32, "0.75 eV": 24, "1 eV": 26, "1.25 eV": 18, "1.5 eV": 17, "2 eV": 18, "3 eV": 18, "5 eV": 9.3}, "colour_CIELAB": {"L*": 76, "a*": -2, "b*": 1, "C*": 3}, "sunlight_absorbed_by_an_opaque_piece_percent": 50, "daylight_through_a_10_nm_film_percent": 21, "width_of_hyperbolic_range_eV": 0.0, "absorption_of_a_small_sphere_in_water_um2_per_um3": {"400 to 700 nm": 11, "700 to 1350 nm": 4.8}, "mean_interband_ε2_from_800_to_2500_nm": 23}, "structure": {"cell": {"a": 3.555, "c": 12.21}, "sites": [["Pa", "4e", 0, 0, 0.3542], ["Co", "2a", 0, 0, 0], ["C", "4e", 0, 0, 0.1636]], "relaxed_in": "r²SCAN", "starting_structure": "a guess, made by putting other elements into another crystal's structure, and relaxing or resizing it with learned potentials"}, "ground_state": {"method": "r²SCAN", "program": "dft", "energy_above_hull_meV_per_atom": 0, "magnetic_order": "antiferromagnetic"}, "notes_on_the_results": {"notes": ["The free electrons' plasma energy is 2.75 eV (3.2 across c and 1.4 along c). The plasmon is given for light polarised across c, where the crystal conducts best. That polarisation's ε₁ first rises through zero at 0.77 eV, but with an ε₂ of 25 that is too damped to count as a plasmon. The lowest zero that is sharp, or has little loss, is the plasmon at 16.95 eV.", "Up to 8 eV, the mean ε₂ of the transitions between bands has local peaks of 32 at 0.5 eV and 21 at 2.3 eV. For light polarised across c, the ε₂ of the transitions between bands is already over 1 at 0.3 eV, the lowest energy that is looked at, so no onset is given. A clear window, in which it stays under 1 just above the plasmon, is looked for only where the plasmon lies under 5 eV.", "Between 0.5 and 5 eV, a small sphere of it in water absorbs with its most prominent peak at 1.20 eV, where its cross-section for each volume is 5.6 μm² per μm³ and ε is 5.0 + 13i for the polarisation that absorbs most. By 5 eV that cross-section has risen further, to 46. The sphere's plasmon needs ε₁ near −3.5 and a small ε₂.", "From 4.15 eV to 5.77 eV, ε₁ is negative for one polarisation and positive for another, and that is the widest of several such stretches. But to count as hyperbolic it has to be larger in size than ε₂ in both, and no such range is 0.05 eV wide. Within that stretch it comes nearest at 5.09 eV, where ε is 1.7 + 8.9i across c and −2.0 + 10i along c."]}, "run_times": {"this_property": ["r²SCAN single point with independent-particle optics (10 atoms, 600 k-points, 105 empty bands, k·p interpolation between the k-points, spin-polarised): 15 min on 16 vCPUs (Intel Xeon)."]}}